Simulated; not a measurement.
{"material": "amorphous SiO₂/largely crystalline HfO₂ with an oxide layer of 75% La and 25% Zr", "family": "dipole layers between amorphous silica and largely crystalline hafnia", "design": {"dopant": "La", "codopant": "Zr", "share": 25}, "added_cations_1e14_per_cm2": {"La": 5.44, "Zr": 1.81}, "method": "Learned potentials made this structure. NEP89 quenched the two films, and PET-MAD relaxed them, and then, with every mass set to 25 u, melted the middle of the stack at 5000 K, held it at 3200 K for 4.5 ps, cooled it to 1400 K in 9 ps and then to 100 K, and relaxed it. r²SCAN at 500 eV (PAW, Γ point, dipole correction) then relaxed it for up to 12 steps, towards 0.12 eV/Å. Atoms tagged 0 stayed where the potentials put them, and those tagged 2 moved as one body. The undoped stacks' and crystalline oxides' values were calculated beforehand in the DFT code, with the same PAW files. A threshold shift is the vacuum step of a blank, which is the same stack with a layer of HfO₂, less this stack's.", "check_against_measurements": "This method missed its check: for six elements, differences between mean shifts were 0.32 V off, where 0.25 was allowed and predicting no change gives 0.44. That supports a large change's direction, and not its size. The other quantities are unchecked. No measured shift was compared for Zr.", "limits": "There is no silicon channel, gate metal or fixed charge, and the layer was put at the interface by hand. The potentials have no explicit long-range electrostatics. PET-MAD's energies favour large dipoles more than r²SCAN's do, so it probably exaggerates differences between layers. The slab's free faces can set its gap. The melt's height is fixed by an assumed volume for each oxide, which the added thickness mostly repeats.", "note": "This is one small glass. Its step scatters from glass to glass by 0.6 to 1.2 V, depending on the layer, so only the mean of many is a prediction. A state's shares are as the DFT code divides it among the atoms, and another division would give other shares.", "zero_of_the_shifts": "The blank only adds HfO₂ to HfO₂, which should shift nothing, yet its vacuum step lies 0.26 ± 0.05 V from that of the stack with no layer, for an unknown cause. So the zero of these shifts is unsure by about that much, and those from the blank were mostly more negative than the measured ones.", "threshold_shift_of_all_cells_V": {"mean": -0.582, "standard_error": 0.071, "cells": 128, "mean_from_the_stack_with_no_layer": -0.317}, "r2SCAN": {"vacuum_step_hafnia_less_silica_eV": -1.583, "slab_gap_eV": 3.796, "highest_filled_state_shares": {"O": 0.95, "Si": 0.03, "Hf": 0.0, "Zr": 0.0, "La": 0.02}, "lowest_empty_state_shares": {"O": 0.41, "Si": 0.0, "Hf": 0.53, "Zr": 0.01, "La": 0.04}, "threshold_shift_V": 1.036, "largest_force_left_eV_per_angstrom": 0.115, "dopants": {"La": {"effective_coordination_number": 5.45, "oxygen_bond_angstrom": 2.439, "share_of_its_oxygens_on_Si": 0.75, "share_of_its_oxygens_on_Hf": 0.36}, "Zr": {"effective_coordination_number": 4.9, "oxygen_bond_angstrom": 2.061, "share_of_its_oxygens_on_Si": 0.38, "share_of_its_oxygens_on_Hf": 0.38}}, "Si_O_Si_bridges": 38, "oxygens_on_one_Si": 20, "O_O_bonds": 0}, "structure_from_the_learned_potentials": {"cell_angstrom": [10.5, 10.5, 29.0], "elements": "O O Si Si O O O O O Si O O O Si Si Si O O Si O Si O O Si O Si O Si O O O O O O O Si Si O Si O Si Si Si O O O Si Si O Si O O O O Si O O Si O O O O O O Si O O O O O Si O Hf O O O O Hf Hf Hf O O O O O Hf O Hf O Hf O O O O Hf Hf O O Hf O O O Hf Hf Hf O O O O Hf O O Hf O O Hf Hf O O O O O O O O Hf O Hf O O O O Hf O O O Hf Hf O Hf O O Hf O O O Zr O O La La O Zr O O La O O O O La La O O La", "tags": "010111000101001111101011001110110110000000100001010000011011101101010011221212221111212121112222121211121222112221121122122111121112122122211212111111111111111111111", "positions_angstrom": [[4.548, 9.423, 6.047], [9.882, 3.671, 9.008], [1.286, 8.733, 8.656], [0.567, 2.664, 9.429], [10.131, 9.579, 15.689], [3.873, 10.44, 14.437], [8.358, 1.677, 8.217], [8.595, 7.397, 7.511], [8.01, 4.345, 7.323], [4.695, 5.525, 9.892], [7.079, 8.586, 5.558], [0.035, 1.894, 10.712], [4.397, 6.359, 8.434], [4.321, 5.8, 6.938], [4.77, 10.487, 13.072], [5.684, 1.903, 16.737], [8.866, 8.8, 9.614], [9.716, 1.788, 13.202], [10.457, 2.838, 14.172], [0.946, 1.65, 8.199], [9.35, 7.46, 8.942], [2.76, 8.645, 7.969], [6.333, 1.042, 9.63], [2.046, 6.042, 15.349], [8.089, 6.135, 5.331], [7.242, 4.876, 5.978], [7.312, 7.226, 11.692], [3.354, 2.712, 9.506], [4.896, 7.038, 13.749], [6.336, 0.711, 5.075], [3.804, 9.926, 11.828], [4.486, 4.382, 13.327], [6.229, 2.314, 7.115], [7.244, 8.052, 15.699], [9.389, 3.701, 19.21], [0.662, 1.818, 6.589], [0.393, 9.435, 5.982], [3.767, 2.085, 8.049], [6.037, 2.273, 5.517], [2.039, 2.406, 6.013], [8.977, 3.139, 7.786], [6.831, 1.205, 8.115], [2.492, 0.043, 11.084], [0.237, 0.528, 5.683], [6.647, 10.227, 7.494], [4.456, 2.57, 5.376], [3.451, 2.866, 6.632], [7.639, 5.893, 10.804], [1.895, 8.942, 5.54], [10.315, 0.887, 11.961], [9.952, 2.892, 6.504], [6.951, 3.549, 5.006], [3.434, 4.455, 6.914], [9.718, 8.455, 5.388], [8.378, 7.651, 5.923], [9.282, 3.758, 14.788], [1.929, 3.512, 9.614], [3.227, 8.516, 6.395], [8.114, 4.65, 11.744], [0.85, 2.012, 15.254], [1.388, 0.426, 12.26], [3.613, 6.975, 6.067], [3.745, 8.83, 18.269], [5.096, 1.599, 12.979], [6.135, 9.835, 5.997], [6.303, 5.577, 9.971], [0.512, 7.299, 8.833], [4.386, 3.915, 9.863], [0.296, 9.447, 7.595], [5.799, 5.492, 6.372], [4.002, 5.914, 12.992], [1.686, 9.578, 10.03], [1.49, 0.137, 22.465], [5.324, 8.891, 21.986], [6.48, 7.138, 20.325], [0.121, 0.141, 23.938], [8.922, 8.91, 18.163], [9.327, 1.887, 23.565], [1.489, 7.137, 22.464], [9.327, 8.885, 23.567], [3.873, 5.474, 18.167], [1.048, 3.712, 13.376], [4.094, 0.322, 19.797], [9.267, 1.311, 17.617], [5.37, 7.14, 23.944], [2.778, 3.826, 17.856], [8.181, 0.137, 23.993], [5.228, 5.337, 19.777], [2.601, 1.887, 22.181], [0.038, 5.296, 19.873], [9.207, 0.223, 19.931], [1.412, 1.9, 18.303], [0.122, 7.14, 23.938], [8.181, 3.638, 23.992], [4.074, 8.886, 23.569], [6.738, 7.137, 22.47], [0.441, 6.341, 15.258], [0.074, 5.393, 21.98], [2.465, 10.465, 18.689], [7.849, 1.887, 22.181], [2.725, 7.15, 16.352], [3.976, 3.382, 19.485], [7.745, 0.078, 18.48], [1.489, 3.637, 22.464], [5.106, 8.855, 19.873], [8.181, 7.136, 23.994], [5.37, 0.139, 23.942], [7.85, 5.388, 22.18], [6.572, 0.172, 20.23], [5.342, 2.003, 19.946], [7.852, 8.886, 22.182], [5.37, 3.639, 23.944], [4.073, 5.386, 23.57], [4.129, 2.472, 16.802], [1.144, 3.606, 20.402], [4.074, 1.886, 23.57], [7.695, 7.179, 18.574], [1.322, 5.316, 18.31], [0.075, 8.891, 21.981], [5.323, 5.392, 21.986], [2.46, 4.51, 15.889], [0.121, 3.638, 23.936], [2.929, 3.638, 23.992], [1.167, 8.836, 18.432], [3.99, 7.101, 20.036], [0.407, 0.605, 16.534], [6.398, 3.687, 20.419], [6.739, 0.136, 22.47], [6.497, 2.083, 18.215], [7.318, 5.527, 14.143], [8.905, 6.263, 17.202], [2.929, 0.137, 23.992], [2.553, 7.082, 18.551], [0.074, 1.892, 21.979], [2.603, 8.887, 22.177], [1.208, 0.131, 20.31], [9.326, 5.387, 23.566], [6.738, 3.638, 22.47], [5.323, 1.892, 21.986], [10.437, 1.983, 19.756], [9.069, 7.586, 13.826], [2.928, 7.137, 23.991], [10.271, 8.855, 19.857], [2.602, 5.387, 22.179], [5.911, 0.312, 16.633], [4.037, 6.098, 11.314], [6.925, 7.438, 13.739], [9.228, 6.991, 19.899], [8.92, 6.184, 9.863], [3.176, 2.591, 14.275], [9.888, 5.597, 13.132], [6.62, 5.456, 18.317], [9.323, 7.786, 15.783], [3.098, 1.43, 10.465], [6.428, 8.831, 18.362], [7.296, 9.766, 10.806], [2.526, 6.127, 13.739], [6.083, 9.517, 13.129], [9.2, 10.308, 11.785], [1.255, 7.095, 20.285], [6.782, 3.444, 13.344], [4.617, 8.942, 15.965], [2.3, 0.054, 16.717], [6.512, 2.839, 15.708], [8.199, 4.005, 17.07]]}, "structure_after_r2SCAN": {"cell_angstrom": [10.5, 10.5, 29.0], "elements": "O O Si Si O O O O O Si O O O Si Si Si O O Si O Si O O Si O Si O Si O O O O O O O Si Si O Si O Si Si Si O O O Si Si O Si O O O O Si O O Si O O O O O O Si O O O O O Si O Hf O O O O Hf Hf Hf O O O O O Hf O Hf O Hf O O O O Hf Hf O O Hf O O O Hf Hf Hf O O O O Hf O O Hf O O Hf Hf O O O O O O O O Hf O Hf O O O O Hf O O O Hf Hf O Hf O O Hf O O O Zr O O La La O Zr O O La O O O O La La O O La", "tags": "010111000101001111101011001110110110000000100001010000011011101101010011221212221111212121112222121211121222112221121122122111121112122122211212111111111111111111111", "positions_angstrom": [[4.548, 9.423, 6.047], [9.865, 3.654, 9.034], [1.286, 8.733, 8.656], [0.538, 2.618, 9.437], [10.306, 9.548, 15.177], [3.735, 10.818, 14.016], [8.358, 1.677, 8.217], [8.595, 7.397, 7.511], [8.01, 4.345, 7.323], [4.752, 5.516, 9.835], [7.079, 8.586, 5.558], [-0.029, 1.721, 10.619], [4.397, 6.359, 8.434], [4.321, 5.8, 6.938], [4.817, 10.615, 12.806], [5.698, 1.813, 16.322], [8.861, 8.876, 9.566], [9.685, 1.782, 13.06], [10.487, 2.94, 13.859], [0.946, 1.65, 8.199], [9.35, 7.526, 8.926], [2.76, 8.645, 7.969], [6.359, 1.033, 9.637], [2.156, 5.996, 15.041], [8.089, 6.135, 5.331], [7.242, 4.876, 5.978], [7.144, 7.263, 11.696], [3.33, 2.726, 9.494], [4.906, 7.055, 13.67], [6.336, 0.711, 5.075], [3.87, 9.894, 11.62], [4.606, 4.42, 13.026], [6.229, 2.314, 7.115], [7.546, 7.776, 15.75], [9.43, 3.698, 18.742], [0.662, 1.818, 6.589], [0.393, 9.435, 5.982], [3.767, 2.085, 8.049], [6.037, 2.273, 5.517], [2.039, 2.406, 6.013], [8.977, 3.139, 7.786], [6.831, 1.205, 8.115], [2.5, 0.032, 11.027], [0.237, 0.528, 5.683], [6.647, 10.227, 7.494], [4.456, 2.57, 5.376], [3.451, 2.866, 6.632], [7.634, 5.985, 10.829], [1.895, 8.942, 5.54], [10.317, 0.768, 11.923], [9.952, 2.892, 6.504], [6.951, 3.549, 5.006], [3.434, 4.455, 6.914], [9.718, 8.455, 5.388], [8.378, 7.651, 5.923], [9.369, 3.918, 14.446], [1.884, 3.496, 9.66], [3.227, 8.516, 6.395], [8.254, 4.863, 11.825], [0.92, 2.142, 14.936], [1.41, 0.393, 12.222], [3.613, 6.975, 6.067], [3.831, 8.85, 17.845], [5.287, 1.647, 12.553], [6.135, 9.835, 5.997], [6.369, 5.465, 9.967], [0.512, 7.299, 8.833], [4.358, 3.929, 9.836], [0.296, 9.447, 7.595], [5.799, 5.492, 6.372], [4.107, 5.951, 12.796], [1.649, 9.565, 10.022], [1.552, 0.176, 21.986], [5.387, 8.93, 21.507], [6.558, 7.169, 19.831], [0.183, 0.18, 23.459], [9.095, 8.949, 17.697], [9.389, 1.926, 23.087], [1.551, 7.176, 21.985], [9.389, 8.924, 23.089], [3.944, 5.477, 17.79], [1.055, 3.725, 12.934], [4.181, 0.359, 19.346], [9.433, 1.291, 17.23], [5.432, 7.179, 23.465], [2.818, 3.807, 17.552], [8.244, 0.176, 23.515], [5.33, 5.394, 19.317], [2.664, 1.926, 21.703], [-0.003, 5.359, 19.315], [9.279, 0.232, 19.561], [1.534, 1.906, 17.859], [0.184, 7.179, 23.46], [8.243, 3.676, 23.514], [4.136, 8.925, 23.09], [6.8, 7.176, 21.991], [0.573, 6.296, 14.895], [0.136, 5.432, 21.502], [2.556, 10.49, 18.255], [7.912, 1.926, 21.703], [2.779, 7.152, 15.989], [4.036, 3.402, 19.126], [7.894, 0.113, 18.124], [1.551, 3.676, 21.986], [5.205, 8.908, 19.411], [8.243, 7.175, 23.516], [5.432, 0.178, 23.464], [7.912, 5.427, 21.702], [6.649, 0.231, 19.831], [5.43, 2.036, 19.485], [7.914, 8.925, 21.703], [5.432, 3.678, 23.465], [4.136, 5.426, 23.091], [4.202, 2.497, 16.47], [1.199, 3.661, 19.892], [4.137, 1.925, 23.092], [7.773, 7.247, 18.059], [1.412, 5.354, 17.876], [0.137, 8.93, 21.503], [5.386, 5.431, 21.508], [2.563, 4.489, 15.538], [0.183, 3.677, 23.458], [2.991, 3.677, 23.514], [1.265, 8.854, 17.97], [4.077, 7.148, 19.636], [0.492, 0.595, 16.074], [6.495, 3.721, 19.926], [6.801, 0.175, 21.992], [6.598, 1.966, 17.753], [7.042, 5.324, 14.406], [9.276, 6.194, 17.069], [2.992, 0.176, 23.514], [2.651, 7.093, 18.177], [0.136, 1.931, 21.501], [2.665, 8.926, 21.699], [1.29, 0.161, 19.842], [9.388, 5.426, 23.088], [6.8, 3.676, 21.991], [5.385, 1.931, 21.507], [10.515, 2.031, 19.283], [9.078, 7.302, 13.669], [2.991, 7.176, 23.513], [10.364, 8.86, 19.405], [2.664, 5.426, 21.701], [5.737, 0.234, 16.148], [4.085, 6.22, 11.161], [6.99, 7.151, 13.861], [9.257, 7.088, 19.519], [8.936, 6.294, 9.913], [3.238, 2.668, 13.911], [10.395, 5.785, 12.597], [6.689, 5.539, 17.812], [9.624, 7.715, 15.563], [3.074, 1.453, 10.461], [6.59, 8.956, 17.99], [7.281, 9.737, 10.864], [2.565, 6.102, 13.408], [5.988, 9.562, 13.165], [9.255, 10.125, 11.873], [1.308, 7.133, 19.823], [6.911, 3.372, 13.083], [4.295, 9.086, 15.428], [2.391, 0.033, 16.261], [6.585, 2.673, 15.285], [8.163, 4.108, 16.564]]}, "run_times": ["melt and quench of 2 cells with the learned potential PET-MAD, 64 runs (165 atoms): 2,070 to 5,464 s each on 4 vCPUs (AMD EPYC, Intel Xeon).", "r²SCAN relaxation, 128 runs (165 atoms): 116 to 907 s each on 16 vCPUs (AMD EPYC, Intel Xeon).", "HSE06 single point, 4 runs (165 atoms): 551 to 879 s each on 16 vCPUs (AMD EPYC, Intel Xeon)."]}